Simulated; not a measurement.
{"formula": "MnCoNiSi", "space_group": "F-43m", "property": "magnetocrystalline anisotropy and orbital moments", "method": {"name": "r²SCAN with spin–orbit coupling, by second variation with a local stand-in for r²SCAN's exchange–correlation kernel in the spins' response", "program": "dft", "known_error": "We haven't tested its orbital moments against measurements."}, "notes": ["Orbital moments are means over a site's atoms, within atomic spheres, in second variation, and positive where parallel to the atom's spin.", "The finest k-mesh has 729 points, with 39 empty bands and a smearing of 0.1 eV.", "The remaining notes are on the crystal's structure and ground state.", "r²SCAN puts the magnetic metals Cr, Fe and Co too low in energy beside many of their compounds, so one that has been made can seem unstable, most of all where that element is among its competing phases.", "r²SCAN can give a metal moments that are too large, or that the real one lacks, and can choose the wrong order."], "caution": "The crystal's structure or ground state is in some doubt; see the notes after the results.", "values": {"anisotropy_constant_MJ_per_m3": null, "spin_magnetisation_T": 1.49, "orbital_moments_μB": {"spins along a": {"Mn": 0.007, "Co": 0.035, "Ni": 0.027}}}, "structure": {"cell": {"a": 5.672}, "sites": [["Mn", "4a", 0, 0, 0], ["Co", "4c", 0.25, 0.25, 0.25], ["Ni", "4d", 0.75, 0.75, 0.75], ["Si", "4b", 0.5, 0.5, 0.5]], "relaxed_in": "r²SCAN", "starting_structure": "a calculated one from the Alexandria database"}, "ground_state": {"method": "r²SCAN", "program": "dft", "energy_above_hull_meV_per_atom": 43, "magnetic_order": "ferromagnetic"}, "notes_on_the_results": {"notes": ["Spin–orbit coupling is added to the collinear state by second variation. In r²SCAN the spin moments within atomic spheres are Mn 3.54, Co 1.53, Ni 0.75 μB.", "The crystal and its order are cubic, so to second order in the coupling no direction is favoured. The fourth-order constant that is left isn't calculated. In a metal it is usually some hundredths of a MJ/m³, but can be much more where an atom has a large orbital moment.", "The remaining notes are on the crystal's structure and ground state.", "The crystal's relaxation moved far from the starting structure.", "The crystal's relaxation began in space group I-4m2 with 4 atoms in the primitive cell, and ended within 0.03 Å of the higher symmetry of space group F-43m."]}, "run_times": {"this_property": ["r²SCAN single point with force-theorem magnetic anisotropy (4 atoms, 9×9×9 k-mesh, spin-polarised): 22 s on 4 vCPUs (Intel Xeon)."]}}